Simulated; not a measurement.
{"formula": "Nb3Si(PO4)6", "space_group": "R3", "property": "electronic permittivity and Born charges", "method": {"name": "HSE06 perturbation theory, with the ions held, on the structure from r²SCAN, in its magnetic order", "program": "dft", "known_error": "In our tests of HSE06 on 15 magnetic insulators, beside four in which it gave no value or didn't finish, the electronic permittivity was typically 6% from the measured one, and no crystal's mean error was much over 10%, except in two compounds of Eu, whose values were 20 and 51% too high, but no tested crystal had a moment on a 4d or 5d metal."}, "notes": ["The indices and the reflectance, at normal incidence, hold well below the gap and above the vibrations, and the polarisability is by Clausius and Mossotti's relation. A single permittivity is a mean over directions, and the single index and the reflectance follow from the mean electronic permittivity. The principal indices are listed lowest first, and the birefringence is their spread.", "Tensors have x along a and y in the plane of a and b, and a Born tensor is that of the atom at its site's listed position, with a row for each direction of the field. An element's sites are numbered in the structure's order.", "The remaining notes are on the crystal's structure and ground state.", "r²SCAN can choose the wrong magnetic order, or give one to a crystal that really has none."], "caution": "Some of these results are doubtful; see the notes after them.", "structure": {"cell": {"a": 8.557, "c": 21.69}, "sites": [["Nb", "3a", 0, 0, 0], ["Nb", "3a", 0, 0, 0.2176], ["Nb", "3a", 0, 0, 0.498], ["Si", "3a", 0, 0, 0.7158], ["P", "9b", 0.0527, 0.3614, 0.7754], ["P", "9b", 0.0632, 0.6719, 0.2794], ["O", "9b", 0.0081, 0.1917, 0.0528], ["O", "9b", 0.036, 0.8389, 0.5542], ["O", "9b", 0.0172, 0.1726, 0.7645], ["O", "9b", 0.061, 0.8472, 0.2718], ["O", "9b", 0.153, 0.4629, 0.1175], ["O", "9b", 0.1505, 0.684, 0.6185], ["O", "9b", 0.1692, 0.4439, 0.8325], ["O", "9b", 0.1711, 0.6834, 0.3363]], "relaxed_in": "r²SCAN", "starting_structure": "a guess, made by putting other elements into another crystal's structure, and relaxing or resizing it with learned potentials"}, "values": {"electronic_permittivity": 3.21, "refractive_index": 1.79, "principal_refractive_indices": [1.783, 1.797, 1.797], "birefringence": 0.014, "reflectance_below_the_gap": 0.081, "electronic_polarisability_Å3_per_formula_unit": 46.5, "electronic_permittivity_tensor": [[3.23, 0, 0], [0, 3.23, 0], [0, 0, 3.18]], "born_charges_e": [{"site": "Nb1", "mean": 7.26, "tensor": [[7.23, -0.19, 0], [0.19, 7.23, 0], [0, 0, 7.3]]}, {"site": "Nb2", "mean": 5.49, "tensor": [[5.69, 0.89, 0], [-0.89, 5.69, 0], [0, 0, 5.08]]}, {"site": "Nb3", "mean": 7.21, "tensor": [[7.52, 0.33, 0], [-0.33, 7.52, 0], [0, 0, 6.59]]}, {"site": "Si", "mean": 4.85, "tensor": [[4.9, -0.04, 0], [0.04, 4.9, 0], [0, 0, 4.75]]}, {"site": "P1", "mean": 4.48, "tensor": [[5.23, 0.53, -0.12], [0.33, 4.08, -0.65], [-1.21, 0.21, 4.13]]}, {"site": "P2", "mean": 4.84, "tensor": [[5.39, -0.93, -0.58], [0.38, 4.98, -0.31], [-0.7, -1.8, 4.16]]}, {"site": "O1", "mean": -2.27, "tensor": [[-1.64, 0.84, 1.09], [0.92, -2.6, -1.68], [0.75, -1.32, -2.58]]}, {"site": "O2", "mean": -2.39, "tensor": [[-1.72, 0.97, -1.16], [0.77, -2.79, 1.92], [-0.91, 1.21, -2.65]]}, {"site": "O3", "mean": -1.91, "tensor": [[-1.47, 0.54, 0.31], [0.58, -2.75, -0.55], [0.49, -0.83, -1.5]]}, {"site": "O4", "mean": -2.58, "tensor": [[-2.72, 1.86, -1.52], [1.17, -3.34, 1.05], [-0.91, 1.38, -1.69]]}, {"site": "O5", "mean": -2.4, "tensor": [[-1.55, -1.2, -0.45], [-1.39, -3.98, -1.24], [-0.77, -1.54, -1.67]]}, {"site": "O6", "mean": -2.44, "tensor": [[-4.25, 0.56, -1.23], [0.18, -1.19, 0.12], [-2.31, 0.21, -1.89]]}, {"site": "O7", "mean": -1.66, "tensor": [[-1.78, -1.12, -1.21], [-0.08, -1.14, -0.51], [-0.32, -0.79, -2.06]]}, {"site": "O8", "mean": -1.94, "tensor": [[-2.44, 0.07, -1.03], [-0.09, -1.23, 0.02], [-0.8, 0.18, -2.16]]}]}, "ground_state": {"method": "r²SCAN", "program": "dft", "energy_above_hull_meV_per_atom": 3, "magnetic_order": "ferromagnetic", "kind_of_order_is_decided_in_this_method": false}, "notes_on_the_results": {"notes": ["Where the gap without exact exchange is narrow or closed, as it is here, HSE06's electronic permittivity can be far off.", "The structure's stability wasn't tested in HSE06. In PBEsol+U a vibration at Γ is imaginary, at 275i cm⁻¹.", "The remaining notes are on the crystal's structure and ground state.", "The magnetic order is undecided, since the lowest states are too close to rank with confidence. The spins lie 8.6 Å or more apart and hardly couple, so they would be paramagnetic at all but the lowest temperatures.", "Without a U, the gap in r²SCAN of a compound with moments on an open d shell can be several times too narrow."]}, "run_times": {"this_property": ["HSE06 single point (34 atoms, 16 k-points, spin-polarised): 46 s on 16 vCPUs (AMD EPYC).", "HSE06 DFPT permittivity and Born charges with their ground state (34 atoms, 16 k-points, further k-points of its own for the field's response, spin-polarised): 16 min on 32 vCPUs (Intel Xeon).", "Together these used 8.6 vCPU-hours."]}}